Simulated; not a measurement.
{"formula": "Ca2Co5B4", "space_group": "Fmmm", "property": "electric field gradients and quadrupole couplings", "method": {"name": "r²SCAN", "program": "dft", "known_error": "In our tests on 74 crystals, none a known magnet or with a U, 83 quadrupole couplings lay typically 10% from the measured ones, but small ones can be far off, and in four salts with nearly degenerate d orbitals Fe's Mössbauer splittings were mostly 1.6 to 3 times too large."}, "notes": ["The gradients are for atoms at rest. Vzz is the tensor's principal value of largest size. A coupling is the size of eQVzz/h, for the isotope's tabulated quadrupole moment Q (Stone, IAEA, INDC(NDS)-0833, 2021). A site's number counts its element's sites in the structure's order.", "The gradients are those of the magnetic state, whose order, uneven filling of the orbitals or slight distortion can give a site a gradient or an asymmetry that the structure's symmetry forbids. Where it makes a site's atoms differ, the largest is given. An NQR line leaves out the hyperfine field of that order, which would split it.", "The remaining notes are on the crystal's structure and ground state.", "r²SCAN puts the magnetic metals Cr, Fe and Co too low in energy beside many of their compounds, so one that has been made can seem unstable, most of all where that element is among its competing phases."], "caution": "Some of these results are doubtful; see the notes after them.", "structure": {"cell": {"a": 5.068, "b": 9.309, "c": 10.447}, "sites": [["Ca", "8i", 0, 0, 0.3551], ["Co", "4a", 0, 0, 0], ["Co", "8e", 0.25, 0.25, 0], ["Co", "8f", 0.25, 0.25, 0.25], ["B", "16m", 0, 0.162, 0.1287]], "relaxed_in": "r²SCAN", "starting_structure": "a calculated one from the Open Quantum Materials Database"}, "values": {"sites": {"Ca": {"Vzz_1e21_V_per_m2": 3.77, "asymmetry": 0.87, "isotope": "43Ca", "quadrupole_coupling_size_MHz": 3.72, "highest_NQR_line_MHz": 0.733}, "Co1": {"Vzz_1e21_V_per_m2": -3.71, "asymmetry": 0.1, "isotope": "59Co", "quadrupole_coupling_size_MHz": 37.6, "highest_NQR_line_MHz": 8.05}, "Co2": {"Vzz_1e21_V_per_m2": 2.34, "asymmetry": 0.53, "isotope": "59Co", "quadrupole_coupling_size_MHz": 23.8, "highest_NQR_line_MHz": 4.95}, "Co3": {"Vzz_1e21_V_per_m2": -0.59, "asymmetry": 0.15, "isotope": "59Co", "quadrupole_coupling_size_MHz": 6.01, "highest_NQR_line_MHz": 1.28}, "B": {"Vzz_1e21_V_per_m2": 0.67, "asymmetry": 0.35, "Vzz_axis": "at 89° to its shortest bond (to Co)", "isotope": "11B", "quadrupole_coupling_size_MHz": 0.653, "highest_NQR_line_MHz": 0.333}}}, "ground_state": {"method": "r²SCAN", "program": "dft", "energy_above_hull_meV_per_atom": 33, "magnetic_order": "ferromagnetic", "kind_of_order_is_decided_in_this_method": false}, "notes_on_the_results": {"notes": ["By Löwdin's projections, B's p orbital along the axis of Vzz holds 0.87 electrons, and the two across it 0.92 each on average. These counts move charge from anions to cations, so they compare only between sites with like neighbours, and to about 0.03 electron. In our tests an imbalance of under 0.2 electron followed the gradient poorly.", "At Ca, Co1, Co2 and Co3, a coarser mesh of k-points may change the gradient by up to a quarter, or by 0.04 × 10²¹ V/m² where it is small.", "Where the asymmetry is near 1, Vzz's sign and axis say little.", "The remaining notes are on the crystal's structure and ground state.", "DFT often gives a metal weak moments that the real one lacks, so this one's may not be real."]}, "run_times": {"this_property": ["r²SCAN single point with electric field gradients, 2 runs (11 atoms, spin-polarised): 56 s (768 k-points) and 2.3 min (1,620 k-points) on 16 vCPUs (AMD EPYC).", "r²SCAN single point (11 atoms, 768 k-points, spin-polarised): 72 s on 16 vCPUs (AMD EPYC).", "Together these used 71 vCPU-minutes."]}}